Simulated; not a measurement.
{"formula": "Ca2NF", "space_group": "Fd-3m", "property": "point defect", "of": {"defect": "Mn on Ca's site"}, "method": {"name": "DD-RSH-CAM supercell at one k-point, with the atoms held where r²SCAN left them after a search in PBEsol, and corrected for its size", "program": "VASP 6.6.1, with our DFT code for the band gap and the permittivities, and pydefect 0.10.1 for the correction", "known_error": "Only four levels of V to Ni in semiconductors were checked, which were 0.5 eV from measured ones on average and up to 1.2."}, "notes": ["Only the nearest neighbours are listed, so longer bonds may be left out.", "In our tests on seven alkali halides, DD-RSH-CAM's gap was within 0.45 eV of the measured one in five, and 0.8 and 1.3 eV too wide in the two fluorides. So this gap may be too wide, and levels may lie nearer one edge or both than is given.", "The remaining notes are on the crystal's structure and ground state.", "The gap in r²SCAN is typically 20 to 30% too narrow, by our tests."], "caution": "Some of these results are doubtful; see the notes after them.", "structure": {"origin_choice": 2, "cell": {"a": 9.93}, "sites": [["Ca", "32e", 0.2396, 0.2396, 0.2396], ["N", "16c", 0, 0, 0], ["F", "16d", 0.5, 0.5, 0.5]], "relaxed_in": "r²SCAN", "starting_structure": "a calculated one from the Open Quantum Materials Database"}, "values": {"host_band_gap_eV": 3.86, "stable_charges": [2, 0, -1, -2, -3], "transition_levels": [{"charges": "+2/0", "above_valence_band_eV": 1.03, "below_conduction_band_eV": 2.83}, {"charges": "0/-1", "above_valence_band_eV": 2.17, "below_conduction_band_eV": 1.68}, {"charges": "-1/-2", "above_valence_band_eV": 2.56, "below_conduction_band_eV": 1.3}, {"charges": "-2/-3", "above_valence_band_eV": 3.53, "below_conduction_band_eV": 0.33}]}, "ground_state": {"method": "r²SCAN", "program": "our DFT code", "energy_above_hull_meV_per_atom": 0, "magnetic_order": "none"}, "notes_on_the_results": {"notes": ["Charges from +3 to −3 were calculated, in a supercell of 64 atoms whose images lie 9.9 Å apart. There, at one mean-value k-point, away from Γ, VASP relaxed 45 defect structures with PBEsol, and then, with r²SCAN, the best at each charge that the defect held. A relaxation stops, often at its first step in the second functional, once it is predicted to gain under 4 meV more in the first or 8 meV in the second, and that gain is counted. One that runs out of steps may have up to 50 meV left. The size correction (after Kumagai and Oba) uses a static permittivity of 17.0.", "VASP then ran DD-RSH-CAM on seven of the defect's structures and on the perfect cell, with the atoms held. Those are the states that were stable in r²SCAN or might become so, with any other spin that lay lowest in PBEsol but that neither of the two could hold, and the hybrid hasn't tested any other charge. The valence-band top is the perfect cell's highest level, moved by r²SCAN's step from its k-point to the true top, and the gap of 3.9 eV is DD-RSH-CAM's by our DFT code. DD-RSH-CAM's share of exact exchange falls from 100% at short range to 25% at long range, which is the inverse of the crystal's electronic permittivity, and is half way between at 0.4 Å.", "As the Fermi level rises through the gap, the defect's charge goes from +2 to 0, then −1, then −2, then −3. (+2/0) lies 1.03 eV above the valence-band top and 2.83 eV below the conduction-band bottom. It takes more than one electron at once (negative U), and there the charge +1 lies 1.32 eV higher. (0/−1) lies 2.17 eV above the valence-band top and 1.68 eV below the conduction-band bottom. (−1/−2) lies 2.56 eV above the valence-band top and 1.30 eV below the conduction-band bottom. (−2/−3) lies 3.53 eV above the valence-band top and 0.33 eV below the conduction-band bottom.", "Counting from the valence-band top, the study from r²SCAN's energies, in HSE06's gap of 3.0 eV, has (+3/+2) at 0.01 eV; (+2/+1) at 1.30 eV; (+1/0) at 1.65 eV; (0/−1) at 1.83 eV; (−1/−2) at 2.45 eV; (−2/−3) at 2.92 eV. That puts (+3/+2) 2.99 eV, (+2/+1) 1.70 eV, (+1/0) 1.35 eV, (0/−1) 1.17 eV, (−1/−2) 0.54 eV and (−2/−3) 0.07 eV below HSE06's conduction-band bottom.", "At a charge of +2, with three unpaired electrons and 82% of the atoms' spin on one Mn, it has 3 N at 1.79 Å, where Ca had 3 N at 2.38 Å and 3 F at 2.59 Å (of which 3 F are now 3.34 Å away), and lies 0.7 Å off the site. At a charge of 0, with five unpaired electrons and 98% of the atoms' spin on one Mn, it has 3 N at 2.07 Å, where Ca had 3 N at 2.38 Å and 3 F at 2.59 Å (of which 3 F are now 3.22 Å away), and lies 0.5 Å off the site. At a charge of −1, with four unpaired electrons and 95% of the atoms' spin on one Mn, it has 3 N at 2.06 to 2.16 Å, where Ca had 3 N at 2.38 Å and 3 F at 2.59 Å (of which 3 F are now 3.28 to 4.17 Å away), and lies 0.5 Å off the site, and one F atom has moved 2.1 Å away from the defect's site. At a charge of −2, with five unpaired electrons and 98% of the atoms' spin on one Mn, it has 3 N at 2.16 Å, where Ca had 3 N at 2.38 Å and 3 F at 2.59 Å (of which 3 F are now 4.08 Å away), and lies 0.3 Å off the site, and 3 F atoms have moved 1.9 Å away from the defect's site. At a charge of −3, with four unpaired electrons and 95% of the atoms' spin on one Mn, it has 3 N at 2.14 to 2.22 Å, where Ca had 3 N at 2.38 Å and 3 F at 2.59 Å (of which 3 F are now 4.08 to 4.21 Å away), and lies 0.3 Å off the site, and 3 F atoms have moved 1.9 to 2.1 Å away from the defect's site.", "At a charge of +2, DD-RSH-CAM leaves a force of 1.0 eV/Å, net of any in the perfect cell, on an atom, so that state might gain up to some tenths of an eV by relaxing.", "At a charge of +3 and −3 at least one starting structure didn't settle, or rearranged the whole cell, and is left out. Where Mn has a partly filled d or f shell, its levels are less sure, since its structures and spins come from semilocal functionals, and a hybrid too can misplace such a shell.", "In r²SCAN another spin lay about as low at a charge of +1 and 0. The hybrid may not have been run with that spin, so such a charge may be more stable than it seems here.", "Another form of this crystal is 4 meV per atom lower, so this one may be unstable to a distortion that this supercell can't hold."]}, "run_times": {"this_property": ["Our DFT code, r²SCAN DFPT permittivity and Born charges with their ground state (16 atoms, 4×4×4 k-mesh, further k-points of its own for the field's response): 15 s on 16 vCPUs (AMD EPYC).", "Our DFT code, RPA@r²SCAN dielectric matrix at one q-point with its ground state (16 atoms, 4 k-points, 1,021 empty bands, 150 eV screening cutoff): 18 s on 16 vCPUs (AMD EPYC).", "Our DFT code, DD-RSH-CAM single point (16 atoms, 4×4×4 k-mesh): 36 s on 16 vCPUs (AMD EPYC).", "Our DFT code, r²SCAN single point (16 atoms, 4×4×4 k-mesh): 9 s on 4 vCPUs (AMD EPYC).", "Our DFT code, HSE06 single point (16 atoms, 4×4×4 k-mesh): 20 s on 16 vCPUs (AMD EPYC).", "Our DFT code, r²SCAN single point with band energies (16 atoms, 4×4×4 k-mesh, bands at 4 k-points): 9 s on 4 vCPUs (AMD EPYC).", "Our DFT code, r²SCAN DFPT Γ-point phonons, permittivity and Born charges with their ground state (16 atoms, 4×4×4 k-mesh, further k-points of its own for the field's response): 19 s on 16 vCPUs (AMD EPYC).", "pydefect, finite-size charge corrections, 52 runs: 2 to 3 s each on 4 vCPUs, summing to 1.9 min.", "Its runs, timed or not, include those on the perfect crystal, and the semilocal search for the defect's structures."]}}